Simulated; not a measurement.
{"formula": "Ba2ScO3F", "space_group": "I4mm", "property": "point defect", "of": {"defect": "Cr on Sc's site"}, "method": {"name": "HSE06 supercell at one k-point, with the atoms held where r²SCAN left them after a search in PBEsol, and corrected for its size", "program": "VASP 6.6.1, with our DFT code for the band gap and the permittivities, and pydefect 0.10.1 for the correction", "known_error": "Twelve levels of V to Ni in five semiconductors, none an oxide or halide, lay 0.2 eV too near the valence band on average and up to 0.75."}, "notes": ["Charges from +3 to −1 were calculated, in a supercell of 63 atoms whose images lie 11.1 Å apart. There, at one mean-value k-point, away from Γ, VASP relaxed 27 defect structures with PBEsol, and then, with r²SCAN, the best at each charge that the defect held. A relaxation stops, often at its first step in the second functional, once it is predicted to gain under 4 meV more in the first or 8 meV in the second, and that gain is counted. One that runs out of steps may have up to 50 meV left. The size correction (after Kumagai and Oba) uses a static permittivity of 12 to 21 by axis.", "VASP then ran HSE06 on five of the defect's structures and on the perfect cell, with the atoms held. Those are the states that were stable in r²SCAN or might become so, with any other spin that lay lowest in PBEsol but that neither of the two could hold, and the hybrid hasn't tested any other charge. The valence-band top is the perfect cell's highest level, moved by r²SCAN's step from its k-point to the true top, and the gap of 5.0 eV is HSE06's by our DFT code.", "Only the nearest neighbours are listed, so longer bonds may be left out.", "The remaining notes are on the crystal's structure and ground state.", "The gap in r²SCAN is typically 20 to 30% too narrow, by our tests."], "caution": "Some of these results are doubtful; see the notes after them.", "values": {"host_band_gap_eV": 5.04, "stable_charges": [3, 2, 1, 0, -1], "transition_levels": [{"charges": "+3/+2", "above_valence_band_eV": 0.17, "below_conduction_band_eV": 4.87}, {"charges": "+2/+1", "above_valence_band_eV": 1.04, "below_conduction_band_eV": 4.0}, {"charges": "+1/0", "above_valence_band_eV": 1.75, "below_conduction_band_eV": 3.29}, {"charges": "0/-1", "above_valence_band_eV": 4.12, "below_conduction_band_eV": 0.92}]}, "structure": {"cell": {"a": 4.148, "c": 13.523}, "sites": [["Ba", "2a", 0, 0, 0], ["Ba", "2a", 0, 0, 0.275], ["Sc", "2a", 0, 0, 0.6258], ["O", "2a", 0, 0, 0.4764], ["O", "4b", 0, 0.5, 0.1447], ["F", "2a", 0, 0, 0.8036]], "relaxed_in": "r²SCAN", "starting_structure": "a calculated one from the Materials Project"}, "ground_state": {"method": "r²SCAN", "program": "our DFT code", "energy_above_hull_meV_per_atom": 0, "magnetic_order": "none"}, "notes_on_the_results": {"notes": ["As the Fermi level rises through the gap, the defect's charge goes from +3 to +2, then +1, then 0, then −1. (+3/+2) lies 0.17 eV above the valence-band top and 4.87 eV below the conduction-band bottom. (+2/+1) lies 1.04 eV above the valence-band top and 4.00 eV below the conduction-band bottom. (+1/0) lies 1.75 eV above the valence-band top and 3.29 eV below the conduction-band bottom. (0/−1) lies 4.12 eV above the valence-band top and 0.92 eV below the conduction-band bottom.", "Counting from the valence-band top, the study from r²SCAN's energies, in the same gap, has (+3/+2) at 0.84 eV; (+2/+1) at 1.49 eV; (+1/0) at 2.10 eV; (0/−1) at 4.42 eV.", "At a charge of +3, it has 5 O at 1.67 to 1.80 Å, where Sc had 5 O at 2.02 to 2.09 Å and 1 F at 2.40 Å (of which 1 F is now 2.70 Å away). At a charge of +2, with one unpaired electron and 88% of the atoms' spin on one Cr, it has 5 O at 1.67 to 1.87 Å, where Sc had 5 O at 2.02 to 2.09 Å and 1 F at 2.40 Å (of which 1 F is now 2.75 Å away), and lies 0.3 Å off the site. At a charge of +1, with two unpaired electrons and 93% of the atoms' spin on one Cr, it has 5 O at 1.77 to 1.99 Å and 1 F at 2.58 Å, where Sc had 5 O at 2.02 to 2.09 Å and 1 F at 2.40 Å. At a charge of 0, with three unpaired electrons and 98% of the atoms' spin on one Cr, it has 5 O at 1.94 to 2.01 Å and 1 F at 2.32 Å, where Sc had 5 O at 2.02 to 2.09 Å and 1 F at 2.40 Å. At a charge of −1, with four unpaired electrons and 96% of the atoms' spin on one Cr, it has 5 O at 2.05 to 2.30 Å and 1 F at 2.60 Å, where Sc had 5 O at 2.02 to 2.09 Å and 1 F at 2.40 Å.", "At a charge of +3, HSE06 leaves a force of 0.8 eV/Å, net of any in the perfect cell, on an atom, so that state might gain up to some tenths of an eV by relaxing.", "At a charge of +3 at least one starting structure didn't settle, or rearranged the whole cell, and is left out. Where Cr has a partly filled d or f shell, its levels are less sure, since its structures and spins come from semilocal functionals, and a hybrid too can misplace such a shell. That near the valence-band top, and at so high a charge, (+3/+2) may not lie in the gap at all, given the error of the correction for the cell's size.", "HSE06 often makes so wide a gap too narrow, by a few tenths of an eV or, in the widest, by over 2 eV, so levels may lie further from one edge or both than is given, and one just inside the true gap may be missed.", "Another form of this crystal is 4 meV per atom lower, so this one may be unstable to a distortion that this supercell can't hold."]}, "run_times": {"this_property": ["Our DFT code, r²SCAN single point (7 atoms, 72 k-points): 5 s on 4 vCPUs (Intel Xeon).", "Our DFT code, HSE06 single point with band energies (7 atoms, 75 k-points, bands at 2 k-points): 17 s on 16 vCPUs (Intel Xeon).", "Our DFT code, r²SCAN single point with band energies (7 atoms, 147 k-points, bands at 4 k-points): 5 s on 4 vCPUs (Intel Xeon).", "Our DFT code, r²SCAN DFPT Γ-point phonons, permittivity and Born charges with their ground state (7 atoms, 72 k-points, further k-points of its own for the field's response): 31 s on 4 vCPUs (AMD EPYC).", "pydefect, finite-size charge corrections, 29 runs: 2 to 4 s each on 4 vCPUs (AMD EPYC), summing to 70 s.", "Its runs, timed or not, include those on the perfect crystal, and the semilocal search for the defect's structures."]}}